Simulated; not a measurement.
{"formula": "LiCoO2", "space_group": "R-3m", "property": "a calculation that gave no result", "of": "relaxed structure and ground state", "method": {"name": "r²SCAN", "program": "ABINIT 10.8.3", "in_general": "The crystal is relaxed with density functional theory in ABINIT, a plane-wave PAW code, using r²SCAN, a meta-GGA functional, with spin. DFT starts from a learned potential's guess (PET-MAD or PET-OMat) where that lies near the starting structure, and from the starting structure too where the guess goes far. A few collinear magnetic orders are tried wherever a moment survives, and the relaxation keeps the starting symmetry unless such an order lowers it. All this is at 0 K, for perfectly ordered crystals, without zero-point energy, spin–orbit coupling, a Hubbard U or long-range dispersion forces. ABINIT's PAW files are the JTH set, which was made with PBE."}, "notes": ["Its times may leave out other runs that it had begun."], "structure": {"relaxed_in": null, "starting_structure": "a measured one from the Crystallography Open Database", "before_relaxation": {"space_group": "R-3m", "cell": {"a": 2.815, "c": 14.052}, "sites": [["Li", "3a", 0, 0, 0], ["Co", "3b", 0, 0, 0.5], ["O", "6c", 0, 0, 0.2397]]}}, "notes_on_the_results": {"notes": ["The electrons did not reach self-consistency."]}, "run_times": {"this_calculation": ["ABINIT, r²SCAN single point, with its SCF unconverged, 2 runs (4 atoms, 196 k-points, spin-polarised, light settings): 18 min each on 16 vCPUs (Intel Xeon).", "ABINIT, check of an input that wasn't run, unfinished: 1 s on 16 vCPUs (Intel Xeon).", "Together these used 9.5 vCPU-hours."]}}